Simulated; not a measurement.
{"series": "iPr-amd* + CH3CH2OH* → HiPr-amd* + CH3CH2O* (HiPr-amd is N,N'-diisopropylacetamidine, C8H18N2) (iPr-amd is N,N'-diisopropylacetamidinate, C8H17N2), on the clean faces of conductors", "what_changes": "the face", "about": "These values are gathered from the members' own records, and the series may have further members that aren't given here. A pair of members is compared in the methods that have both. The methods disagree on it if two put it in opposite orders, each by more than any stated margin, and it's otherwise too close to tell if one is within that margin. Signs are counted likewise. A percentage is null where the mean size is within the margin. Agreement between methods doesn't show that they're right.", "quantities": [{"quantity": "the reaction's energy, in eV", "methods_and_checks": ["Plane-wave PAW DFT. rev-vdW-DF2 made the structures and vibrations, from starts that learned potentials proposed, and r²SCAN+rVV10, optB88-vdW and RPBE are single points on those structures. optB88-vdW is close kin to rev-vdW-DF2, so their agreement shows little, and RPBE has no dispersion, so it binds large fragments too weakly. A star marks what is adsorbed. Each fragment is alone in its cell on a clean face, where a film that grows is crowded and rough. Energies are electronic, with no zero-point energy unless they say so. Against 9 binding energies of H, O and small molecules on Ru, Rh and Ir, derived from measurements, the mean absolute error was 0.33 eV (29% of the mean size) in rev-vdW-DF2, 0.49 (43%) in r²SCAN+rVV10, 0.33 (29%) in optB88-vdW and 0.29 (25%) in RPBE. In rev-vdW-DF2, all of them were too strong. RPBE's error is mostly that of NH₃ and two alkanes, which it binds too weakly or not at all. In rev-vdW-DF2, 7 differences between them of over 0.2 eV (0.61 on average) were 25% off, and 100% had the right sign. So rev-vdW-DF2 missed our pass mark (0.2 eV and 25%, with differences under 50% off and 85% right in sign). Trends between faces are barely tested. No measured case had a halogen, a precursor or a large ligand, or was on Mo or a compound."], "members": [{"member": "Co(0001)", "rev-vdW-DF2": -0.48, "r²SCAN+rVV10": -0.43, "optB88-vdW": -0.45, "RPBE": -0.01}, {"member": "Cu(111)", "rev-vdW-DF2": -0.28, "r²SCAN+rVV10": -0.31, "optB88-vdW": -0.3, "RPBE": -0.35}], "agreement": {"margin": 0.05, "all methods but RPBE": {"on_each_member's_sign": {"agree": 2, "disagree": 0}, "on_each_pair's_order": {"agree": 1, "disagree": 0}}, "all methods": {"on_each_member's_sign": {"agree": 1, "disagree": 0, "too_close_to_tell": 1}, "on_each_pair's_order": {"agree": 0, "disagree": 1}}, "r²SCAN+rVV10 against rev-vdW-DF2": {"on_each_member's_sign": {"agree": 2, "disagree": 0}, "on_each_pair's_order": {"agree": 1, "disagree": 0}, "mean_difference": 0.01, "mean_absolute_difference_as_percent_of_the_mean_size": 10.5, "mean_absolute_difference_in_changes_between_members_as_percent_of_their_mean_size": 40.0}, "optB88-vdW against rev-vdW-DF2": {"on_each_member's_sign": {"agree": 2, "disagree": 0}, "on_each_pair's_order": {"agree": 1, "disagree": 0}, "mean_difference": 0.005, "mean_absolute_difference_as_percent_of_the_mean_size": 6.6, "mean_absolute_difference_in_changes_between_members_as_percent_of_their_mean_size": 25.0}, "RPBE against rev-vdW-DF2": {"on_each_member's_sign": {"agree": 1, "disagree": 0, "too_close_to_tell": 1}, "on_each_pair's_order": {"agree": 0, "disagree": 1}, "mean_difference": 0.2, "mean_absolute_difference_as_percent_of_the_mean_size": 71.1, "mean_absolute_difference_in_changes_between_members_as_percent_of_their_mean_size": 270.0}}}, {"quantity": "the barrier, as the rise from the reactants to the highest of them, the top and the products, in eV", "methods_and_checks": ["Plane-wave PAW DFT. rev-vdW-DF2 made the structures and vibrations, from starts that learned potentials proposed, and r²SCAN+rVV10, optB88-vdW and RPBE are single points on those structures. optB88-vdW is close kin to rev-vdW-DF2, so their agreement shows little, and RPBE has no dispersion, so it binds large fragments too weakly. A star marks what is adsorbed. Each fragment is alone in its cell on a clean face, where a film that grows is crowded and rough. Energies are electronic, with no zero-point energy unless they say so. Against 15 barriers of small molecules on Ru, Rh, Ir and NiAl, derived from measurements (three are those of functionals that match molecular beams, one of them RPBE), the mean absolute error was 0.41 eV (46% of the mean size) in rev-vdW-DF2, 0.50 (55%) in r²SCAN+rVV10, 0.35 (39%) in optB88-vdW and 0.16 (18%) in RPBE. On average rev-vdW-DF2 put the 7 from the gas 0.56 eV (77%) too low, the 5 splittings on the surface 0.29 eV (31%) too low and the 3 recombinations 0.28 eV (22%) too high. In rev-vdW-DF2, 29 differences between them of over 0.2 eV (0.87 on average) were 58% off, and 86% had the right sign. So rev-vdW-DF2 missed our pass mark (0.2 eV and 25%, with differences under 50% off and 85% right in sign). RPBE met it. Trends between faces are barely tested. No measured case had a halogen, a precursor or a large ligand, or was on Mo or a silicide."], "members": [{"member": "Co(0001)", "rev-vdW-DF2": 0.19, "r²SCAN+rVV10": 0.22, "optB88-vdW": 0.16, "RPBE": 0.47}, {"member": "Cu(111)", "rev-vdW-DF2": 0.08, "r²SCAN+rVV10": 0.04, "optB88-vdW": 0.07, "RPBE": 0.57}], "agreement": {"margin": 0.05, "all methods but RPBE": {"on_each_member's_sign": {"agree": 1, "disagree": 0, "too_close_to_tell": 1}, "on_each_pair's_order": {"agree": 1, "disagree": 0}}, "all methods": {"on_each_member's_sign": {"agree": 1, "disagree": 0, "too_close_to_tell": 1}, "on_each_pair's_order": {"agree": 0, "disagree": 1}}, "r²SCAN+rVV10 against rev-vdW-DF2": {"on_each_member's_sign": {"agree": 1, "disagree": 0, "too_close_to_tell": 1}, "on_each_pair's_order": {"agree": 1, "disagree": 0}, "mean_difference": -0.005, "mean_absolute_difference_as_percent_of_the_mean_size": 25.9, "mean_absolute_difference_in_changes_between_members_as_percent_of_their_mean_size": 63.6}, "optB88-vdW against rev-vdW-DF2": {"on_each_member's_sign": {"agree": 2, "disagree": 0}, "on_each_pair's_order": {"agree": 1, "disagree": 0}, "mean_difference": -0.02, "mean_absolute_difference_as_percent_of_the_mean_size": 14.8, "mean_absolute_difference_in_changes_between_members_as_percent_of_their_mean_size": 18.2}, "RPBE against rev-vdW-DF2": {"on_each_member's_sign": {"agree": 2, "disagree": 0}, "on_each_pair's_order": {"agree": 0, "disagree": 1}, "mean_difference": 0.385, "mean_absolute_difference_as_percent_of_the_mean_size": 285.2, "mean_absolute_difference_in_changes_between_members_as_percent_of_their_mean_size": 190.9}}}]}